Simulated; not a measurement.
{"formula": "AgCu2F5", "space_group": "Cmcm", "property": "dielectric response", "method": {"name": "r²SCAN finite displacements for the vibrations and the Born charges, by forces and Berry phases, and HSE06 perturbation theory for the electronic permittivity, at 0 K, in its magnetic order and averaged over that order's domains", "program": "dft", "known_error": "In our tests of this method on magnetic insulators in which HSE06 gave a value, most of them with a U, the electronic permittivity was typically 5% from the measured one (12 crystals, whose mean errors reached 10%), and the static one typically 7% (15, many measured at room temperature, whose mean errors reached 21%)."}, "notes": ["Perturbation theory here doesn't take r²SCAN with spin, so the electronic permittivity is HSE06's, on the same structure.", "The indices and the reflectance, at normal incidence, hold well below the gap and above the vibrations, and the polarisability is by Clausius and Mossotti's relation. A single permittivity is a mean over directions, and the single index and the reflectance follow from the mean electronic permittivity. The principal indices are listed lowest first, and the birefringence is their spread.", "Tensors have x along a and y in the plane of a and b, and a Born tensor is that of the atom at its site's listed position, with a row for each direction of the field. An element's sites are numbered in the structure's order.", "The listed frequencies are harmonic, at Γ and transverse, with each degenerate set given once. Stability away from Γ wasn't calculated.", "The remaining notes are on the crystal's structure and ground state.", "r²SCAN can choose the wrong magnetic order, or give one to a crystal that really has none."], "caution": "Some of these results are doubtful; see the notes after them.", "values": {"static_permittivity": null, "electronic_permittivity": 2.63, "ionic_permittivity": null, "refractive_index": 1.62, "principal_refractive_indices": [1.553, 1.647, 1.658], "birefringence": 0.105, "reflectance_below_the_gap": 0.056, "electronic_polarisability_Å3_per_formula_unit": 8.57, "static_permittivity_tensor": null, "electronic_permittivity_tensor": [[2.75, 0, 0], [0, 2.41, 0], [0, 0, 2.71]], "born_charges_e": [{"site": "Ag", "mean": 1.34, "tensor": [[1.47, 0, 0], [0, 1.07, 0], [0, 0, 1.49]]}, {"site": "Cu", "mean": 2.14, "tensor": [[2.32, 0, 0], [0, 1.79, 0.08], [0, 0.35, 2.3]]}, {"site": "F1", "mean": -1.13, "tensor": [[-0.51, 0, 0], [0, -0.92, 0], [0, 0, -1.95]]}, {"site": "F2", "mean": -1.1, "tensor": [[-0.89, 0, 0], [0, -0.99, 0.09], [0, 0.24, -1.43]]}, {"site": "F3", "mean": -1.14, "tensor": [[-1.9, 0, 0], [0, -0.87, -0.22], [0, -0.12, -0.65]]}], "infrared_active_frequencies_cm-1": [27, 56, 101, 102, 117, 126, 145, 180, 201, 203, 228, 240, 281, 293, 426, 503, 510, 514], "permittivity_that_each_adds": null, "other_optical_frequencies_cm-1": [44, 46, 49, 83, 96, 99, 104, 107, 137, 144, 171, 179, 201, 207, 212, 222, 228, 243, 255, 276, 312, 435, 478, 512, 519, 520, 528], "highest_polar_longitudinal_frequency_cm-1": 599}, "structure": {"cell": {"a": 3.806, "b": 10.816, "c": 9.932}, "sites": [["Ag", "4c", 0.5, 0.0788, 0.25], ["Cu", "8f", 0, 0.1365, 0.567], ["F", "4c", 0, 0.8124, 0.25], ["F", "8f", 0, 0.0717, 0.1093], ["F", "8f", 0, 0.3449, 0.0559]], "relaxed_in": "r²SCAN", "starting_structure": "a calculated one from the Alexandria database"}, "ground_state": {"method": "r²SCAN", "program": "dft", "energy_above_hull_meV_per_atom": 38, "magnetic_order": "antiferromagnetic"}, "notes_on_the_results": {"notes": ["The static permittivity is too unsure to count as a result. It rests on a soft polar vibration, at about 56 cm⁻¹, which may need a finer k-mesh than this calculation has. As calculated, the static permittivity would be 4.90 along a, 15.2 along b and 6.51 along c, with a mean of 8.86. The polar vibrations' mean frequency, weighted by what each adds and taken over inverse squares, is only roughly 81 cm⁻¹.", "The lowest optical vibration's kinetic energy is 60% F and 40% Cu, and the highest one's 81% F and 19% Cu.", "Where the gap without exact exchange is narrow or closed, as it is here, HSE06's electronic permittivity can be far off.", "The structure's symmetry forbids piezoelectricity.", "For comparison, the crystal was relaxed again and calculated wholly in PBEsol, with a U of 7 eV on Cu. Its volume there is 0.5% larger. Its gap on the k-mesh is then 0.74 eV. That gives a mean electronic permittivity of 3.30 and a static one of 11.4, with the lowest vibration at 32 cm⁻¹. That relaxation, and any run in PBEsol with phonons or Berry phases, count in this record's times, but not in its values.", "The remaining notes are on the crystal's structure and ground state.", "The crystal's relaxation moved far from the starting structure.", "Without a U, the gap in r²SCAN of a compound with moments on an open d shell can be several times too narrow."]}, "run_times": {"this_property": ["r²SCAN finite-difference Γ-point phonons with their ground state (32 atoms, 108 k-points, spin-polarised): 79 min on 16 vCPUs (Intel Xeon).", "r²SCAN single point with Berry-phase polarisation, 27 runs (32 atoms, 140 k-points, spin-polarised): 81 s to 4.1 min each on 16 vCPUs, summing to 77 min.", "HSE06 single point (32 atoms, 20 k-points, spin-polarised): 76 s on 16 vCPUs (AMD EPYC).", "HSE06 DFPT permittivity and Born charges with their ground state (32 atoms, 20 k-points, further k-points of its own for the field's response, spin-polarised): 23 min on 32 vCPUs (Intel Xeon).", "PBEsol+U single point, 2 runs (32 atoms, 24 k-points, spin-polarised): 40 to 45 s each on 4 vCPUs (Intel Xeon).", "PBEsol+U single point, 2 runs (32 atoms, spin-polarised): 30 s (108 k-points) and 52 s (96 k-points) on 16 vCPUs (Intel Xeon).", "PBEsol+U search for the lowest filling of the orbitals (32 atoms, 6 k-points, spin-polarised, light settings): 81 s on 4 vCPUs (Intel Xeon).", "PBEsol+U relaxation (32 atoms, 48 k-points, spin-polarised, 9 steps): 2.1 min on 16 vCPUs (Intel Xeon).", "PBEsol+U single point with band energies, 2 runs (32 atoms, 108 k-points, spin-polarised): 31 s (bands at 38 k-points) and 1.9 min (bands at 123 k-points) on 16 vCPUs.", "PBEsol+U DFPT Γ-point phonons, permittivity and Born charges with their ground state (32 atoms, 108 k-points, further k-points of its own for the field's response, spin-polarised): 46 min on 16 vCPUs (Intel Xeon).", "Together these used 68 vCPU-hours."]}}